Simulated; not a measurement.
{"formula": "SrCrO4", "space_group": "P2_1/c", "property": "an insulator's quasiparticle gap, as photoemission measures it", "method": {"name": "G₀W₀, starting from the crystal as relaxed in r²SCAN", "program": "dft", "settings": {"start": "HSE06"}, "as_run": ["G₀W₀ from HSE06, by the DFT code, on the structure that r²SCAN relaxed in the DFT code, with the screening's full dependence on frequency and without spin–orbit coupling or phonons."], "by_quantity": ["band gap, least direct gap: G₀W₀ from HSE06"], "in_general": "One step of many-body perturbation theory corrects a starting functional's band edges for screened exchange and correlation. Excitons, phonons and spin–orbit coupling, which usually lower absorption edges, are left out. Started from r²SCAN it averaged 0.1 eV above 24 simple solids' measured gaps, and started from HSE06 0.3, scattering by 0.2. Those tests extrapolated the basis, where this calculation takes the DFT code's correction for it, and their errors needn't hold where compact d or f levels form a band edge. The DFT code calculates the quasiparticle levels. Our own scripts extrapolate them in k-points, apply the DFT code's correction for the incomplete basis, interpolate the corrections onto the crystal's denser bands, and for heavy atoms may estimate spin–orbit coupling from its effect in r²SCAN."}, "notes": ["G₀W₀ from HSE06, by the DFT code, on the structure that r²SCAN relaxed in the DFT code, with the screening's full dependence on frequency and without spin–orbit coupling or phonons."], "caution": "Some of these results are doubtful; see the notes after them.", "values": {"band_gap_by_G₀W₀_from_HSE06_in_eV": 5.37, "least_direct_gap_by_G₀W₀_from_HSE06_in_eV": 5.41, "excess_of_the_least_direct_gap_over_the_band_gap_by_G₀W₀_from_HSE06_in_eV": 0.04}, "structure": {"cell": {"a": 6.734, "b": 7.392, "c": 8.595, "beta": 126.57}, "sites": [["Sr", "4e", 0.1709, 0.1578, 0.2731], ["Cr", "4e", 0.3119, 0.6652, 0.1971], ["O", "4e", 0.1199, 0.6618, 0.6197], ["O", "4e", 0.2003, 0.5046, 0.2568], ["O", "4e", 0.33, 0.6019, 0.0238], ["O", "4e", 0.4071, 0.2202, 0.1217]], "relaxed_in": "r²SCAN", "starting_structure": "a measured one from the Crystallography Open Database"}, "notes_on_the_results": {"notes": ["Band gap by G₀W₀: 5.37 eV, indirect, from the zone-boundary point k = (0.5, 0, 0) to Γ. The least direct gap is 5.41 eV, at the zone-boundary point k = (0.5, 0, 0). Other k-points, in another valley or along a flat band, lie so near an edge in energy that whether the gap is direct is too close to tell. Taken at face value, the valence band is 0.04 eV lower at Γ than at the zone-boundary point k = (0.5, 0, 0), and the conduction band is about as high at a point near k = (0.1, 0.17, 0.13) as at Γ. In r²SCAN the conduction-band bottom is at a point near k = (0.1, 0.17, 0.13), where G₀W₀'s band is too near its own bottom to tell which is lower. Here k is in the reciprocal axes of the conventional cell.", "In HSE06, G₀W₀'s two edge states lie 4.31 eV apart. With bare exact exchange in place of HSE06's exchange and correlation they would lie 14.4 eV apart, so screening takes back 9.0 eV. The quasiparticles' weights Z are 0.77 at the top and 0.78 at the bottom.", "Convergence: 20 k-points, with the screening and the empty bands cut off at 100 eV, give an unconverged 5.82 eV between the final edge states. Extrapolating the mesh, from 8 and 20 points, changes that by 0.00 eV. The DFT code's own correction for the incomplete basis, taken from two further runs on that finer mesh, one without it and one with it and with the program's own choice of bands and screening cutoff, changes those states' separation by −0.46 eV. An edge lies between the mesh's points, where the correction is interpolated. The numerical error is about ±0.25 eV, mostly from the basis. That error's share from the basis isn't measured for this crystal, but is taken as 40% of the correction, and at least 0.25 eV.", "The compact d levels of Cr converge very slowly with the basis in GW, so where they form a band edge, the gap rests on the DFT code's correction for that basis, and may be off by a few tenths of an eV. But its accuracy isn't established for Cr, where the error may be larger. Spin–orbit coupling changes r²SCAN's gap by under 0.02 eV."], "on_the_method": {"caveats": ["The compact d levels of Cr converge very slowly with the basis in GW, so where they form a band edge, the gap rests on the DFT code's correction for that basis, and may be off by a few tenths of an eV. But its accuracy isn't established for Cr, where the error may be larger.", "An edge lies between the mesh's points, where the correction is interpolated. The numerical error is about ±0.25 eV, mostly from the basis. That error's share from the basis isn't measured for this crystal, but is taken as 40% of the correction, and at least 0.25 eV."], "uncertainty_of_the_calculation": {"band gap": "0.25 eV"}}}, "run_times": {"this_calculation": ["G₀W₀@HSE06 quasiparticle energies with their ground state (24 atoms, 8 k-points, 876 bands, 100 eV screening cutoff): 52 s on 16 vCPUs (AMD EPYC).", "G₀W₀@HSE06 quasiparticle energies with their ground state (24 atoms, 20 k-points, 876 bands, 100 eV screening cutoff): 51 s on 60 vCPUs (AMD EPYC).", "G₀W₀@HSE06 quasiparticle energies without the basis correction, with their ground state (24 atoms, 20 k-points, 876 bands, 100 eV screening cutoff): 2.2 min on 16 vCPUs (Intel Xeon).", "G₀W₀@HSE06 quasiparticle energies with the basis correction, with their ground state (24 atoms, 20 k-points, 574 bands, 101 eV screening cutoff): 2.1 min on 16 vCPUs (Intel Xeon).", "r²SCAN single point with band energies, 2 runs (24 atoms, 36 k-points): 8 s (bands at 3 k-points) and 19 s (bands at 6 k-points) on 4 vCPUs (Intel Xeon).", "r²SCAN+SOC single point with band energies (24 atoms, 36 k-points, with a search for the band edges over many further k-points): 24 s on 16 vCPUs (AMD EPYC).", "Together these used 2.4 vCPU-hours."]}}